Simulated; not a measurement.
{"formula": "CaGeN2", "space_group": "I-42d", "property": "spin–orbit splittings at the band edges", "method": {"name": "r²SCAN with spin–orbit coupling", "program": "dft", "known_error": "In our tests on 11 semiconductors with no atom heavier than tellurium, r²SCAN's split-off energies were typically 5% under the measured ones (in Carrier and Wei, arXiv:cond-mat/0403409), while its gaps are usually too narrow, and its spin splittings have had only one test against measurement (Sakano et al., arXiv:1205.3005)."}, "notes": ["The bands, and so the gap, were made self-consistent with spin–orbit coupling, with no atom moved.", "The remaining notes are on the crystal's structure and ground state.", "The gap in r²SCAN is typically 20 to 30% too narrow, by our tests."], "values": {"r²SCAN_gap_without_the_coupling_eV": 3.35, "r²SCAN_gap_with_the_coupling_eV": 3.35, "valence_top_at": "Γ", "conduction_bottom_at": "Γ", "valence_spin_splitting_meV": 0, "valence_spin_splitting_coefficient_α_eV_Å": "under 0.05", "conduction_spin_splitting_meV": 0, "conduction_spin_splitting_coefficient_α_eV_Å": "under 0.05"}, "structure": {"cell": {"a": 5.419, "c": 7.158}, "sites": [["Ca", "4a", 0, 0, 0], ["Ge", "4b", 0, 0, 0.5], ["N", "8d", 0.3295, 0.25, 0.125]], "relaxed_in": "r²SCAN", "starting_structure": "a calculated one from the Materials Project"}, "ground_state": {"method": "r²SCAN", "program": "dft", "energy_above_hull_meV_per_atom": 0, "magnetic_order": "none"}, "notes_on_the_results": {"notes": ["Without the coupling, neither edge is a threefold level that lies clear of the other bands, so no split-off energy is given.", "Spins at the valence edge: the band's two branches lie within 1 meV of each other. Near Γ they have no splitting that is linear in k, or one with a coefficient under 0.05 eV Å.", "Spins at the conduction edge: the band's two branches lie within 1 meV of each other. Near Γ they have no splitting that is linear in k, or one with a coefficient under 0.05 eV Å."]}, "run_times": {"this_property": ["r²SCAN+SOC single point with band energies (8 atoms, 5×5×5 k-mesh, with a search for the band edges): 10 s on 16 vCPUs (AMD EPYC)."]}}